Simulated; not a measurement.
{"formula": "PdAg4Au4", "space_group": "I4/mmm", "property": "Mössbauer parameters", "of": {"nucleus": "197Au"}, "method": {"name": "r²SCAN", "program": "dft", "known_error": "Those of linear gold(I) were 11 to 38% too small, and those of square-planar gold(III) up to 1.9 mm/s off, most of all where the measured one is near zero."}, "notes": ["Spin–orbit coupling is left out, which can move the gradients at and beside Au. In our tests it moved some heavy elements' by next to nothing, and Bi's in Bi₂Se₃ by over half."], "values": {"sites": {"Au": {"isomer_shift_mm_per_s": null, "quadrupole_splitting_mm_per_s": 0.59, "Vzz_1e21_V_per_m2": 5.05, "asymmetry": 0.79, "Vzz_axis": "at right angles to c"}}}, "structure": {"cell": {"a": 8.689, "c": 4.064}, "sites": [["Pd", "2a", 0, 0, 0], ["Ag", "8i", 0.3326, 0, 0], ["Au", "8h", 0.3345, 0.3345, 0]], "relaxed_in": "r²SCAN", "starting_structure": "a calculated one from the Alexandria database"}, "ground_state": {"method": "r²SCAN", "program": "dft", "energy_above_hull_meV_per_atom": 5, "magnetic_order": "none"}, "notes_on_the_results": {"notes": ["The parameters are for atoms at rest. Velocities are for the γ ray of 77.3 keV. The splitting has the sign of eQVzz, for the ground level's tabulated quadrupole moment Q of +547 mb (Stone, IAEA, INDC(NDS)-0833, 2021).", "At Au the isomer shift comes out as +0.50 mm/s.", "By Löwdin's projections in the DFT code, Au's d orbitals hold 9.78 electrons, and dxy + dx²−y² − (dxz + dyz)/2 − dz² is −0.01, with z along the axis of Vzz. These counts move charge from anions to cations, so they compare only between sites with like neighbours, and to about 0.03 electron. A positive imbalance makes Vzz more positive, but uneven p orbitals, which aren't counted, often outweigh it.", "The isomer shift is against a source in Pt, from the density at the nucleus by a straight line that is fitted to the measured shifts of 12 sites. It misses those by nearly a fifth of their range, so the shift isn't given as a value."]}, "run_times": {"this_property": ["r²SCAN single point with electric field gradients (9 atoms, 2,560 k-points): 82 s on 4 vCPUs (Intel Xeon).", "r²SCAN single point with electric field gradients on a coarser k-mesh as a check (9 atoms, 1,296 k-points): 40 s on 4 vCPUs (Intel Xeon).", "r²SCAN single point (9 atoms, 648 k-points): 30 s on 4 vCPUs (AMD EPYC).", "Together these used 10 vCPU-minutes."]}}